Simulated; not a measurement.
{"title": "Neutral ligand's displacement, on β-Si₃N₄(0001) with 6.0 NH₂ and 6.0 NH per nm²: a surface N displaces CO from Ru(chd)(CO)₃", "sort": "neutral ligand's displacement", "process": "Steps of this sort occur in a precursor's half-cycle of atomic layer deposition. These molecules and this surface are one of many combinations that were calculated for comparison, and need not be a working process.", "equation": "Ru(chd)(CO)₃ → Ru(chd)(CO)₂* + CO", "notation": "A star marks what is bound to the surface. chd is 1,3-cyclohexadiene and CO is carbonyl.", "surface": "β-Si₃N₄(0001) with 6.0 NH₂ and 6.0 NH per nm²", "molecules": ["Ru(chd)(CO)₃, tricarbonyl(1,3-cyclohexadiene)ruthenium", "CO, carbon monoxide"], "series": [{"series": "on several surfaces: a surface X displaces CO from Ru(chd)(CO)₃", "what_changes": "the surface", "here": "β-Si₃N₄(0001) with 6.0 NH₂ and 6.0 NH per nm²"}, {"series": "on β-Si₃N₄(0001) with 6.0 NH₂ and 6.0 NH per nm²: a surface N displaces CO from a precursor of Ru", "what_changes": "the rest of the precursor", "here": "Ru(chd)(CO)₃"}], "method": {"slab": "The slab was cut from the bulk crystal, with five atomic planes. Its lowest layers are held at the bulk's places, and their cut bonds are capped with H. Its top was annealed with the learned potential PET-MAD-S 1.6, and r²SCAN+rVV10 then chose among several forms. The cell has r²SCAN+rVV10's own lattice constants. The crystal's own narrow channels run straight through the slab, to its held back. For this record DFT relaxed all but the 60 held atoms of the slab's 159 (Si₄₅N₆₉H₄₅), in a periodic cell of 13.16 by 13.16 Å at 120° (1.50 nm²) that is 27.5 Å high.", "dft": "Plane-wave PAW DFT in our DFT code, with a cutoff of 540 eV (around which the plane waves fade out), the Γ point alone, Gaussian smearing of 0.01 eV and a dipole correction. Each gas is one molecule in a box, at the same cutoff. Structures were converged on r²SCAN+rVV10's own forces, to 0.03 eV/Å unless a doubt says otherwise, by our optimiser, in which a learned potential only chooses the next point. Each energy is then a single point with a search for lower electronic states, magnetic ones included. The values in HSE06-D3(BJ), rev-vdW-DF2, RPBE and ωB97M-V are such single points on r²SCAN+rVV10's structures, and not those methods' own minima or saddles. RPBE has no dispersion term, so can put a state that dispersion binds, as it does a large adsorbed molecule, far too high.", "search": "Paths were searched with the potential PET-MAD (PET-MAD-S 1.6, learned from r²SCAN without spin), with D3(BJ) added. From 12 choices of reacting atoms it relaxed 288 poses with the bonds half made, tried to climb from 46 of them to saddles, and drove the bonds from 20 other starts, and found 26 paths, repeats included. The choices were of these sorts: at an NH₂ bonded to one Si; at an N atom bonded to three Si; at an NH bonded to two Si. A second learned potential made 188 further searches for saddles and relaxed 200 poses of the adsorbed gas. The path that is given began as the second potential's proposal. 8 of the lowest paths were then tried in DFT. The record gives one that runs downhill from the gas if there is one, and otherwise the lowest, preferring those without side reactions. Each saddle has a negative curvature in DFT, and was followed down on both sides. A lower path, or another reaction altogether, may exist. Any barrier between the gas and the path's start wasn't searched for in DFT.", "zero_point_terms": "They are harmonic, from the vibrations of 7 atoms at and around the reacting bonds, with all the others held. Each is for r²SCAN+rVV10's own states, and needn't suit a method whose value is between others. None is given for a value whose free molecule isn't wholly among those atoms.", "warnings": "The optimiser's points go through the program's interface for dynamics, which can warn of a trajectory's energy whenever the search jumps to an unrelated structure. A real change of electronic state at a given structure shows against its single point, and is then listed as a doubt."}, "known_errors": ["This sort of step hasn't been checked against measurements. Where 17 of our saddles' energies from the gas were set against experiments, mostly for small molecules on silicon and metals, r²SCAN+rVV10 was off by 0.38 eV on average (70% of their mean size), and too low in 16. On the same structures the error was 0.30 eV (55%) in rev-vdW-DF2, 0.28 eV (51%) in RPBE.", "In 97 random steps of this kind, searched with one potential, a second search with twice the tries found a path more than 0.1 eV lower, or one with no barrier, in 16, where barriers averaged 0.9 eV. Three slower ones hadn't ended, and neither search can find a mechanism that wasn't among its routes.", "On our structures, mostly of non-metals, VASP's single points repeated 133 of r²SCAN+rVV10's barriers to 0.008 eV on average (1% of their mean size), and 159 reaction energies to 0.012 eV (1%). A finer k-mesh moved such values by under 0.01 eV on average (under 1%), and by 0.17 eV at most.", "Energies are electronic ones, extrapolated to no smearing, with no zero-point, thermal or entropy terms and no spin–orbit coupling. They hold for this slab and coverage, and the slab's size wasn't varied for this case."], "doubts": ["Some of these results are doubtful; see the notes after them."], "reacting_bonds": {"site_and_mechanism": "at an NH₂ bonded to one Si", "bonds_to_form": ["Ru160–N134"], "bonds_to_break": ["Ru160–C179"]}, "outcome": "One saddle was found on the path.", "values": [{"quantity": "barrier", "definition": "The energy of the saddle less that of the adsorbed complex. The path itself starts 0.09 eV above the latter, and no barrier between those two was calculated.", "eV": {"r²SCAN+rVV10": 1.54, "HSE06-D3(BJ)": 1.58, "rev-vdW-DF2": 1.54, "RPBE": 1.79, "ωB97M-V": 1.54}, "agreement": "The slab's 4 methods with dispersion span 0.04 eV, or 3% of r²SCAN+rVV10's value.", "zero_point_term_to_add_eV": {"r²SCAN+rVV10": -0.04}}, {"quantity": "saddle's energy from the gas", "definition": "The energy of the saddle less that of the reactants apart. It's negative where the saddle lies below the gas's level.", "eV": {"r²SCAN+rVV10": 0.95, "HSE06-D3(BJ)": 0.94, "rev-vdW-DF2": 1.03, "RPBE": 2.0, "ωB97M-V": 0.91}, "agreement": "The slab's 4 methods with dispersion agree on the sign, and span 0.12 eV, or 13% of r²SCAN+rVV10's value. RPBE, without dispersion, has the same sign as r²SCAN+rVV10."}, {"quantity": "reverse barrier", "definition": "The energy of the saddle less that of the path's end.", "eV": {"r²SCAN+rVV10": 0.59, "HSE06-D3(BJ)": 0.67, "rev-vdW-DF2": 0.51, "RPBE": 0.18, "ωB97M-V": 0.77}, "agreement": "The slab's 4 methods with dispersion span 0.26 eV, or 44% of r²SCAN+rVV10's value.", "zero_point_term_to_add_eV": {"r²SCAN+rVV10": -0.04}}, {"quantity": "largest rise", "definition": "Each method's own largest rise from one state to a later one, between the reactants and the products, among the states that it calculated. In r²SCAN+rVV10 it's from the adsorbed complex to the saddle.", "eV": {"r²SCAN+rVV10": 1.54, "HSE06-D3(BJ)": 1.58, "rev-vdW-DF2": 1.54, "RPBE": 2.0, "ωB97M-V": 1.54}, "agreement": "The slab's 4 methods with dispersion span 0.04 eV, or 3% of r²SCAN+rVV10's value.", "zero_point_term_to_add_eV": {"r²SCAN+rVV10": -0.04}}, {"quantity": "adsorption energy", "definition": "The energy of the adsorbed complex less that of the reactants apart. It's negative where the gas binds, before it reacts. Only places near the reacting sites were searched.", "eV": {"r²SCAN+rVV10": -0.59, "HSE06-D3(BJ)": -0.65, "rev-vdW-DF2": -0.51, "RPBE": 0.21, "ωB97M-V": -0.63}, "agreement": "The slab's 4 methods with dispersion agree on the sign, and span 0.14 eV, or 24% of r²SCAN+rVV10's value. RPBE, without dispersion, has the opposite sign to r²SCAN+rVV10."}, {"quantity": "reaction energy", "definition": "The energy of the products apart less that of the reactants apart. It's negative where the step releases energy. The surface after was relaxed from this path's end, and may not be in its lowest form.", "eV": {"r²SCAN+rVV10": 0.49, "HSE06-D3(BJ)": 0.34, "rev-vdW-DF2": 0.57, "RPBE": 1.39, "ωB97M-V": 0.23}, "agreement": "The slab's 4 methods with dispersion agree on the sign, and span 0.34 eV, or 69% of r²SCAN+rVV10's value. RPBE, without dispersion, has the same sign as r²SCAN+rVV10."}, {"quantity": "reaction energy to the lowest product found", "definition": "The same equation's energy, to the lowest product of a separate search over sites and conformers, which a learned potential proposed and DFT relaxed. No path to that product was calculated. This case's series take this value. Its route or site, before it relaxed: at an NH₂ bonded to one Si. In it N134 is bonded to H140, H137, Si86 and Ru160; Ru160 is bonded to C177, C179, C165, C164, C166, C163 and N134. It's the lower of the two in r²SCAN+rVV10, but in RPBE the product of the plain reaction energy lies lower.", "eV": {"r²SCAN+rVV10": 0.39, "HSE06-D3(BJ)": 0.28, "rev-vdW-DF2": 0.5, "RPBE": 1.55, "ωB97M-V": 0.13}, "agreement": "The slab's 4 methods with dispersion agree on the sign, and span 0.37 eV, or 95% of r²SCAN+rVV10's value. RPBE, without dispersion, has the same sign as r²SCAN+rVV10."}, {"quantity": "reaction energy before anything leaves", "definition": "The energy of the path's end less that of the reactants apart.", "eV": {"r²SCAN+rVV10": 0.36, "HSE06-D3(BJ)": 0.27, "rev-vdW-DF2": 0.52, "RPBE": 1.82, "ωB97M-V": 0.15}, "agreement": "The slab's 4 methods with dispersion agree on the sign, and span 0.37 eV, or 103% of r²SCAN+rVV10's value. RPBE, without dispersion, has the same sign as r²SCAN+rVV10."}, {"quantity": "desorption energy of what leaves", "definition": "The energy of the products apart less that of the path's end. It includes the surface's relaxation afterwards, and no barrier to it was searched for.", "eV": {"r²SCAN+rVV10": 0.13, "HSE06-D3(BJ)": 0.08, "rev-vdW-DF2": 0.05, "RPBE": -0.43, "ωB97M-V": 0.08}, "agreement": "The slab's 4 methods with dispersion agree on the sign, and span 0.08 eV, or 62% of r²SCAN+rVV10's value. RPBE, without dispersion, has the opposite sign to r²SCAN+rVV10.", "zero_point_term_to_add_eV": {"r²SCAN+rVV10": -0.04}}], "rate_constants": {"about": "log₁₀ of rates in s⁻¹ over one saddle at one site, by harmonic transition-state theory. Each takes its method's energies, and r²SCAN+rVV10's quantum vibrations of the atoms that the zero-point terms cover, with those under 50 cm⁻¹ raised to that. The spread is that of the methods with dispersion. It isn't the whole error, since tunnelling, other paths, anharmonic motion and the other atoms' entropy are left out. None is given where a barrier is too low for the theory, or from a molecule that the method binds by under 3kT. They haven't been checked against measurements, and aren't rates of growth or etching.", "tables": [{"of": "From the adsorbed complex over the saddle. The molecule can desorb instead, so this doesn't rank gases by how readily they react.", "rates": [{"celsius": 100, "log10_per_second": {"r²SCAN+rVV10": -7.4, "HSE06-D3(BJ)": -7.9, "rev-vdW-DF2": -7.3, "RPBE": null, "ωB97M-V": -7.4}, "spread_in_decades": 0.6}, {"celsius": 200, "log10_per_second": {"r²SCAN+rVV10": -3.0, "HSE06-D3(BJ)": -3.4, "rev-vdW-DF2": -2.9, "RPBE": null, "ωB97M-V": -3.0}, "spread_in_decades": 0.5}, {"celsius": 300, "log10_per_second": {"r²SCAN+rVV10": -0.1, "HSE06-D3(BJ)": -0.5, "rev-vdW-DF2": -0.1, "RPBE": null, "ωB97M-V": -0.1}, "spread_in_decades": 0.4}, {"celsius": 400, "log10_per_second": {"r²SCAN+rVV10": 1.9, "HSE06-D3(BJ)": 1.6, "rev-vdW-DF2": 1.9, "RPBE": null, "ωB97M-V": 1.9}, "spread_in_decades": 0.3}]}]}, "states": {"about": "All of these are r²SCAN+rVV10's, unless a key names another method. An atom's number is its place in the cell, and a bonded neighbour is any atom within about 1.3 times the sum of the covalent radii, which at a saddle can be a mere contact. Energies count from the surface before the step, with any arriving gas far away. An imaginary wavenumber is from DFT's curvature along a direction that the optimiser's model gave, so its size is a lower limit. Stiff vibrations are the harmonic ones above 1300 cm⁻¹, of the atoms around the reacting bonds alone. A slab's gap and edges are those of the whole thin slab at its k-points, surface states and underside included, so they aren't the material's own. Where a molecule has no bound empty level, its LUMO is a state of its box. The dipole is the whole cell's, and is positive where its positive end is on top.", "in_order": [{"state": "the surface before the step", "is": "a minimum", "stiff_vibrations_per_cm": [1534, 3525, 3625], "bonded_neighbours_Å": {"N134": "H140 1.01, H137 1.01, Si86 1.73"}, "bader_charges_e": {"N134": -1.57}, "gap_eV": {"r²SCAN+rVV10": 3.73, "HSE06-D3(BJ)": 4.21}, "band_edges_from_the_vacuum_eV": {"r²SCAN+rVV10": {"highest_filled": -4.25, "lowest_empty": -0.52}, "HSE06-D3(BJ)": {"highest_filled": -4.84, "lowest_empty": -0.63}}, "dipole_e_Å": 0.76}, {"state": "the arriving gas", "is": "a molecule of RuC₉H₈O₃", "lengths_Å": {"Ru160–C179": 1.91}, "stiff_vibrations_per_cm": [2054], "bonded_neighbours_Å": {"Ru160": "C175 1.91, C177 1.91, C179 1.91, C164 2.19, C165 2.19, C163 2.22, C166 2.22", "C179": "O180 1.15, Ru160 1.91"}, "bader_charges_e": {"Ru160": 0.85, "C179": 0.99}, "homo_lumo_gap_eV": {"r²SCAN+rVV10": 4.21, "HSE06-D3(BJ)": 5.0}}, {"state": "the adsorbed complex", "is": "a minimum off the path, the lowest that was found with the gas whole, which may lie at another site", "energy_eV": -0.59, "lengths_Å": {"Ru160–C179": 1.91, "Ru160–H156": 3.05, "H173–H148": 2.25}, "stiff_vibrations_per_cm": [1532, 2029, 3503, 3605], "bonded_neighbours_Å": {"H148": "N142 1.01", "H156": "N153 1.01", "Ru160": "C179 1.91, C175 1.91, C177 1.91, C165 2.19, C164 2.20, C166 2.22, C163 2.23", "H173": "C165 1.08", "C179": "O180 1.15, Ru160 1.91"}, "bader_charges_e": {"H148": 0.4, "H156": 0.36, "Ru160": 0.85, "H173": 0.06, "C179": 0.97, "sum over the atoms from the gas": -0.02}, "gap_eV": {"r²SCAN+rVV10": 2.9, "HSE06-D3(BJ)": 3.91}, "dipole_e_Å": 0.46}, {"state": "the path's start", "is": "a minimum", "energy_eV": -0.5, "lengths_Å": {"Ru160–N134": 4.22, "Ru160–C179": 1.91}}, {"state": "the saddle", "is": "a saddle", "energy_eV": 0.95, "lengths_Å": {"Ru160–N134": 2.77, "Ru160–C179": 2.68}, "angles_deg": {"C179–Ru160–N134": 67}, "imaginary_wavenumber_per_cm": 129, "stiff_vibrations_per_cm": [1590, 2063, 3442, 3572], "bonded_neighbours_Å": {"N134": "H140 1.01, H137 1.02, Si86 1.74", "Ru160": "C175 1.86, C177 1.86, C163 2.12, C164 2.20, C165 2.24, C166 2.27", "C179": "O180 1.14"}, "bader_charges_e": {"N134": -1.55, "Ru160": 0.84, "C179": 1.08}, "gap_eV": {"r²SCAN+rVV10": 2.36, "HSE06-D3(BJ)": 3.18}, "dipole_e_Å": 0.2}, {"state": "the path's end", "is": "a minimum", "energy_eV": 0.36, "lengths_Å": {"Ru160–N134": 2.29, "Ru160–C179": 3.59}, "stiff_vibrations_per_cm": [1596, 2122, 3428, 3494], "bonded_neighbours_Å": {"N134": "H140 1.02, H137 1.02, Si86 1.77, Ru160 2.29", "Ru160": "C177 1.86, C175 1.87, C163 2.15, C164 2.19, C165 2.22, C166 2.24, N134 2.29", "C179": "O180 1.13"}, "bader_charges_e": {"N134": -1.5, "Ru160": 0.87, "C179": 1.17}, "gap_eV": {"r²SCAN+rVV10": 3.34, "HSE06-D3(BJ)": 4.24}, "dipole_e_Å": 0.06}, {"state": "the surface after the step", "is": "a minimum", "lengths_Å": {"Ru160–N134": 2.26}, "stiff_vibrations_per_cm": [1589, 3407, 3503], "bonded_neighbours_Å": {"N134": "H140 1.02, H137 1.02, Si86 1.77, Ru160 2.26", "Ru160": "C177 1.86, C175 1.87, C163 2.15, C164 2.19, C165 2.21, C166 2.23, N134 2.26"}, "bader_charges_e": {"N134": -1.5, "Ru160": 0.87}, "gap_eV": {"r²SCAN+rVV10": 3.57, "HSE06-D3(BJ)": 4.46}, "band_edges_from_the_vacuum_eV": {"r²SCAN+rVV10": {"highest_filled": -5.03, "lowest_empty": -1.46}, "HSE06-D3(BJ)": {"highest_filled": -5.49, "lowest_empty": -1.03}}, "dipole_e_Å": 0.08}, {"state": "the leaving gas", "is": "a molecule of CO", "stiff_vibrations_per_cm": [2195], "bonded_neighbours_Å": {"C179": "O180 1.13"}, "bader_charges_e": {"C179": 1.21}, "homo_lumo_gap_eV": {"r²SCAN+rVV10": 7.82, "HSE06-D3(BJ)": 9.19}}]}, "structures": {"about": "Positions in Å of the reacting groups and the atoms that hold them, with the vacuum along +z. The slab is periodic in its plane, so two bonded atoms may be printed a cell apart. The minima and saddles are r²SCAN+rVV10's.", "the path's start": "Si86 1.53 9.81 13.03; N134 1.94 9.00 14.49; H137 1.97 7.99 14.47; H140 2.64 9.39 15.10; Ru160 3.76 7.56 18.02; C161 2.11 5.36 19.43; C162 1.42 6.67 19.83; C163 1.68 7.75 18.80; C164 1.64 7.44 17.41; C165 2.31 6.24 17.05; C166 2.90 5.52 18.15; H167 1.37 4.56 19.30; H168 2.78 5.02 20.22; H169 0.34 6.52 19.92; H170 1.76 7.01 20.81; H171 1.33 8.74 19.08; H172 1.26 8.11 16.65; H173 2.46 5.97 16.01; H174 3.55 4.69 17.89; C175 4.52 7.62 19.77; O176 4.91 7.62 20.84; C177 4.00 9.39 17.49; O178 4.12 10.48 17.17; C179 5.32 6.96 17.08; O180 6.27 6.54 16.60", "the saddle": "Si86 1.54 9.82 13.03; N134 1.94 8.96 14.49; H137 1.72 7.97 14.38; H140 2.93 8.99 14.71; Ru160 1.88 9.15 17.25; C161 0.63 7.15 19.19; C162 0.18 8.55 19.65; C163 0.21 9.53 18.50; C164 -0.32 9.12 17.21; C165 0.12 7.85 16.81; C166 0.96 7.14 17.71; H167 -0.16 6.41 19.39; H168 1.50 6.82 19.76; H169 -0.84 8.52 20.06; H170 0.82 8.92 20.45; H171 0.04 10.56 18.78; H172 -0.89 9.78 16.57; H173 -0.04 7.51 15.80; H174 1.42 6.23 17.34; C175 3.13 8.99 18.62; O176 3.73 8.89 19.60; C177 2.19 10.97 16.98; O178 2.33 12.12 16.91; C179 4.02 7.84 16.32; O180 4.79 7.17 16.83", "the path's end": "Si86 1.54 9.84 13.01; N134 1.98 8.92 14.46; H137 1.51 8.02 14.38; H140 2.96 8.65 14.43; Ru160 1.89 9.42 16.69; C161 2.29 6.94 18.49; C162 1.93 8.10 19.44; C163 1.18 9.19 18.70; C164 0.11 8.80 17.80; C165 0.45 7.75 16.93; C166 1.77 7.22 17.09; H167 1.86 6.00 18.86; H168 3.37 6.80 18.45; H169 1.33 7.74 20.28; H170 2.84 8.53 19.87; H171 1.01 10.09 19.28; H172 -0.84 9.33 17.72; H173 -0.20 7.48 16.11; H174 2.10 6.52 16.32; C175 3.71 9.72 17.02; O176 4.79 9.95 17.36; C177 1.59 11.25 16.79; O178 1.47 12.37 17.07; C179 4.64 7.36 15.65; O180 5.24 6.92 16.51"}, "notes_on_the_results": {"doubts": ["Another proposed path, which might be lower, came to nothing in DFT. The path has a hump, at which no saddle was found."]}, "run_times": ["search for the step's paths with the learned potential PET-MAD and D3(BJ) (180 atoms): 10,928 s on 16 vCPUs (AMD EPYC).", "first guesses at the step's saddles with the learned potential PET-MAD and D3(BJ) (180 atoms): 553 s on 16 vCPUs (Intel Xeon).", "searches for saddles and their ends with a learned potential, and not DFT, 3 runs (180 atoms): 62 to 455 s each on one shared H100.", "turning groups about their bonds, with no energies: 3 s on 4 vCPUs (Intel Xeon).", "relaxations with a learned potential, and not DFT, 2 runs (178 to 180 atoms): 40 to 84 s each on one shared H100.", "checks of the proposed structures with the learned potential PET-MAD and D3(BJ), 2 runs (180 atoms): 63 to 291 s each on 8 vCPUs (AMD EPYC).", "r²SCAN+rVV10 relaxation in our DFT code, with the learned potential PET-MAD choosing the steps, 11 runs (159 to 180 atoms): 39 to 303 s each on 16 vCPUs (AMD EPYC, AMD EPYC 9755, Intel Xeon).", "r²SCAN+rVV10 single point in our DFT code, with a search for lower electronic states, 14 runs (159 to 180 atoms): 52 to 425 s each on 16 vCPUs (AMD EPYC, Intel Xeon).", "r²SCAN+rVV10 relaxation of a molecule in our DFT code, with the learned potential PET-MAD choosing the steps, 2 runs (2 to 21 atoms): 48 to 50 s each on 8 vCPUs (AMD EPYC, Intel Xeon).", "r²SCAN+rVV10 single point of a molecule in our DFT code, with a search for lower electronic states, 2 runs (2 to 21 atoms): 50 to 67 s each on 8 vCPUs (AMD EPYC, Intel Xeon).", "r²SCAN+rVV10 search for saddles and their ends in our DFT code, with the learned potential PET-MAD choosing the steps (180 atoms): 7,843 s on 16 vCPUs (AMD EPYC).", "search for the lowest product with the learned potential PET-MAD and D3(BJ) (180 atoms): 1,348 s on 16 vCPUs (AMD EPYC).", "rev-vdW-DF2 single point in our DFT code, with a search for lower electronic states, 2 runs (159 to 178 atoms): 46 to 59 s each on 16 vCPUs (AMD EPYC).", "RPBE single point in our DFT code, with a search for lower electronic states, 2 runs (159 to 178 atoms): 32 to 38 s each on 16 vCPUs (AMD EPYC).", "HSE06-D3(BJ) single point in our DFT code, with a search for lower electronic states (178 atoms): 223 s on 16 vCPUs (AMD EPYC).", "ωB97M-V single point in our DFT code, with a search for lower electronic states (178 atoms): 2,144 s on 16 vCPUs (Intel Xeon).", "rev-vdW-DF2 single point of a molecule in our DFT code, with a search for lower electronic states, 2 runs (2 to 21 atoms): 33 to 50 s each on 8 vCPUs (AMD EPYC 9755, Intel Xeon).", "RPBE single point of a molecule in our DFT code, with a search for lower electronic states, 2 runs (2 to 21 atoms): 20 to 24 s each on 8 vCPUs (AMD EPYC 9755, Intel Xeon).", "HSE06-D3(BJ) single point of a molecule in our DFT code, with a search for lower electronic states (21 atoms): 40 s on 16 vCPUs (AMD EPYC).", "ωB97M-V single point of a molecule in our DFT code, with a search for lower electronic states (21 atoms): 149 s on 16 vCPUs (Intel Xeon).", "HSE06-D3(BJ) single point of a molecule in our DFT code, with a search for lower electronic states (2 atoms): 33 s on 8 vCPUs (Intel Xeon).", "ωB97M-V single point of a molecule in our DFT code, with a search for lower electronic states (2 atoms): 86 s on 8 vCPUs (Intel Xeon).", "HSE06-D3(BJ) single point in our DFT code, with a search for lower electronic states (159 atoms): 16 s on one H200.", "ωB97M-V single point in our DFT code, with a search for lower electronic states (159 atoms): 24 s on one H200.", "rev-vdW-DF2 single points on 4 structures in our DFT code, with a search for lower electronic states (180 atoms): 456 s on 16 vCPUs (Intel Xeon).", "RPBE single points on 4 structures in our DFT code, with a search for lower electronic states (180 atoms): 202 s on 16 vCPUs (Intel Xeon).", "HSE06-D3(BJ) single points on 4 structures in our DFT code, with a search for lower electronic states (180 atoms): 2,884 s on 16 vCPUs (Intel Xeon).", "ωB97M-V single points on 4 structures in our DFT code, with a search for lower electronic states (180 atoms): 6,061 s on 16 vCPUs (Intel Xeon).", "r²SCAN+rVV10 force constants by finite differences in our DFT code, 5 runs (159 to 180 atoms): 241 to 798 s each on 16 vCPUs (AMD EPYC, Intel Xeon).", "r²SCAN+rVV10 force constants by finite differences in our DFT code, 2 runs (2 to 21 atoms): 88 to 188 s each on 8 vCPUs (AMD EPYC 9755, Intel Xeon)."]}